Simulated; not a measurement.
{"formula": "CaCoZnP", "space_group": "P4/nmm", "property": "magnetic ordering temperature, exchange couplings and magnons", "method": {"name": "r²SCAN linear response, with a classical Monte Carlo", "program": "The DFT code and UppASD 6.0.2"}, "notes": ["The spins are turned slightly, with all the electrons free to relax, and the energy is mapped on E = −Σ J e·e over pairs of unit vectors, so a positive J favours parallel spins.", "The Curie–Weiss temperature is much rougher than an ordering temperature, and can have the wrong sign where couplings compete.", "A coupling's neighbours are the number of such pairs that an atom of its first site has, on average.", "The remaining notes are on the crystal's structure and ground state.", "r²SCAN puts the magnetic metals Cr, Fe and Co too low in energy beside many of their compounds, so one that has been made can seem unstable, most of all where that element is among its competing phases.", "r²SCAN can give a metal moments that are too large, or that the real one lacks, and can choose the wrong order."], "caution": "Some of these results are doubtful; see the notes after them.", "structure": {"origin_choice": 2, "cell": {"a": 3.723, "c": 10.511}, "sites": [["Ca", "2c", 0.25, 0.25, 0.2403], ["Co", "2a", 0.75, 0.25, 0], ["Zn", "2b", 0.75, 0.25, 0.5], ["P", "2c", 0.25, 0.25, 0.8886]], "relaxed_in": "r²SCAN", "starting_structure": "a calculated one from the Alexandria database"}, "values": {"curie_temperature_K": 117, "mean_field_temperature_K": 150, "curie_weiss_temperature_K": 150, "model_keeps_the_order": true, "magnon_bandwidth_meV": 228, "spin_wave_stiffness_meV_Å2": 576, "exchange_stiffness_pJ_per_m": 1.5, "mean_spins_with_what_they_induce_μB": {"Co": 0.49}, "chief_couplings": [{"pair": "Co–Co", "distance_Å": 2.63, "neighbours": 4, "J_meV": 5.02}, {"pair": "Co–Co", "distance_Å": 3.72, "neighbours": 4, "J_meV": -0.97}, {"pair": "Co–Co", "distance_Å": 5.26, "neighbours": 4, "J_meV": 3.33}, {"pair": "Co–Co", "distance_Å": 5.89, "neighbours": 8, "J_meV": 0.07}, {"pair": "Co–Co", "distance_Å": 7.45, "neighbours": 4, "J_meV": 0.35}, {"pair": "Co–Co", "distance_Å": 7.9, "neighbours": 4, "J_meV": 1.33}, {"pair": "Co–Co", "distance_Å": 13.16, "neighbours": 4, "J_meV": 0.18}, {"pair": "Co–Co", "distance_Å": 13.16, "neighbours": 8, "J_meV": -0.09}, {"pair": "Co–Co", "distance_Å": 13.16, "neighbours": 8, "J_meV": 0.0}]}, "ground_state": {"method": "r²SCAN", "program": "dft", "energy_above_hull_meV_per_atom": 140, "magnetic_order": "ferromagnetic", "kind_of_order_is_decided_in_this_method": false}, "notes_on_the_results": {"notes": ["In this calculation it is a metal.", "All of one atom's couplings add up to: Co +38.9 meV. The model fades them out between 12 and 24 Å, and each sum is of the faded ones, though the chief couplings are given whole.", "In the model this order is stable against every small turn, so no spiral, canting or other order lies lower.", "In one direction its order has next to no stiffness, since its layers or chains are hardly coupled or since couplings cancel, and a lone layer or chain of such spins never quite orders. So the Monte Carlo's figure is only an estimate: the temperature at which the order spreads across the finite sample that was simulated, or across one of its layers. Whether and where the real crystal orders would depend on its anisotropy and on quantum fluctuations, which are left out.", "The magnons are from linear spin-wave theory without anisotropy. Their stiffness is the geometric mean of three principal values that run from 150 to 1100 meV Å². The higher magnons would be broadened by the electrons' spin flips. The model holds these small moments at a fixed size, so its magnons may be far off.", "The response is on a k-mesh of 845 points, with a smearing of 0.1 eV.", "Moments this small change their size as they turn, which the model leaves out, so the temperatures may be wrong by a factor of two or more.", "A metal's distant couplings converge slowly. In our test on 142 metals of up to 16 atoms, by the force theorem, a k-mesh 1.5 times as fine, with the couplings faded out by 36 Å, changed the mean-field temperature by a median 1%. It changed those stiffnesses and magnon speeds that we would give as values by a median 3%, and one in ten by over 14%, and it reversed the order's stability against small turns in 9 of the metals.", "The remaining notes are on the crystal's structure and ground state.", "The magnetic order is undecided, since the lowest states are too close to rank with confidence."]}, "run_times": {"this_property": ["r²SCAN single point (8 atoms, 100 k-points, spin-polarised, light settings): 14 s on 4 vCPUs (Intel Xeon).", "r²SCAN single point with exchange couplings (8 atoms, 845 k-points, spin-polarised): 4.5 min on 8 vCPUs (Intel Xeon).", "UppASD, classical Heisenberg Monte Carlo temperature scan with the model's ground state and spin waves (2 spins and 808 couplings per cell, supercells of some thousands of spins): 8.8 min on 2 vCPUs (AMD EPYC).", "Together these used 54 vCPU-minutes."]}}